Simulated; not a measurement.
{"formula": "FePd6Au", "space_group": "P4/mmm", "property": "Bader charges", "method": {"name": "r²SCAN, with Bader's analysis of the density", "program": "our DFT code", "known_error": "In our tests on over 100 crystals, our DFT code's and VASP's mean charges of an element differed by 0.01 e in the median, and by about 0.3 e at most, in perchlorates, where our DFT code's match a calculation with all the electrons."}, "notes": ["Sites are numbered by element in the order of the structure's list, and are given only where an element's atoms differ by 0.05 e or more.", "A Bader charge is not an oxidation state: in a salt it's usually smaller, and in an alloy it also counts how the atoms share the space.", "Our own script averages the atoms' charges, and gives any maximum of the density on a bond between two like atoms of a non-metal or metalloid to those atoms.", "Electrons between the atoms, as in an electride, count as an atom's unless the density has a maximum there.", "The values leave out spin–orbit coupling.", "The remaining notes are on the crystal's structure and ground state.", "r²SCAN puts the magnetic metals Cr, Fe and Co too low in energy beside many of their compounds, so one that has been made can seem unstable, most of all where that element is among its competing phases.", "r²SCAN can give a metal moments that are too large, or that the real one lacks, and can choose the wrong order."], "structure": {"cell": {"a": 3.916, "c": 7.805}, "sites": [["Fe", "1a", 0, 0, 0], ["Pd", "1c", 0.5, 0.5, 0], ["Pd", "1d", 0.5, 0.5, 0.5], ["Pd", "4i", 0, 0.5, 0.2374], ["Au", "1b", 0, 0, 0.5]], "relaxed_in": "r²SCAN", "starting_structure": "a calculated one from the Alexandria database"}, "values": {"mean_charges_e": {"Fe": 0.88, "Pd": -0.11, "Au": -0.19}, "charges_of_unlike_sites_e": {"Pd1": -0.2, "Pd2": 0.02, "Pd3": -0.13}, "mean_basin_volumes_Å3": {"Fe": 10.6, "Pd": 15.3, "Au": 17.4}}, "ground_state": {"method": "r²SCAN", "program": "our DFT code", "energy_above_hull_meV_per_atom": 4, "magnetic_order": "ferromagnetic"}, "run_times": {"this_property": ["Our DFT code, r²SCAN single point with Bader charges (8 atoms, 784 k-points, spin-polarised): 88 s on 4 vCPUs (AMD EPYC)."]}}